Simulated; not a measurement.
{"formula": "Pt2AuZn6", "space_group": "C2/m", "property": "electric field gradients and quadrupole couplings", "method": {"name": "r²SCAN", "program": "dft", "known_error": "These runs use's own PAW data, which differ from the ground state's."}, "notes": ["The gradients are for atoms at rest. Vzz is the tensor's principal value of largest size. A coupling is the size of eQVzz/h, for the isotope's tabulated quadrupole moment Q (Stone, IAEA, INDC(NDS)-0833, 2021). A site's number counts its element's sites in the structure's order.", "Spin–orbit coupling is left out, which can move the gradients at and beside Pt and Au. In our tests it moved some heavy elements' by next to nothing, and Bi's in Bi₂Se₃ by over half.", "We haven't compared a gradient at Pt with measurement, so the known error doesn't cover it."], "caution": "Some of these results are doubtful; see the notes after them.", "values": {"sites": {"Pt": {"Vzz_1e21_V_per_m2": -3.42, "asymmetry": 0.46}, "Au": {"Vzz_1e21_V_per_m2": 14.6, "asymmetry": 0.3, "Vzz_axis": "at 46° to its shortest bond (to Zn)", "isotope": "197Au", "quadrupole_coupling_size_MHz": 193, "highest_NQR_line_MHz": 98.1}, "Zn1": {"Vzz_1e21_V_per_m2": -3.46, "asymmetry": 0.98, "isotope": "67Zn", "quadrupole_coupling_size_MHz": 10.2, "highest_NQR_line_MHz": 2.71}, "Zn2": {"Vzz_1e21_V_per_m2": -2.79, "asymmetry": 0.79, "isotope": "67Zn", "quadrupole_coupling_size_MHz": 8.22, "highest_NQR_line_MHz": 2.25}, "Zn3": {"Vzz_1e21_V_per_m2": 4.07, "asymmetry": 0.65, "isotope": "67Zn", "quadrupole_coupling_size_MHz": 12.0, "highest_NQR_line_MHz": 3.36}}}, "structure": {"cell": {"a": 8.542, "b": 3.857, "c": 8.238, "beta": 107.09}, "sites": [["Pt", "4i", 0.3228, 0, 0.7615], ["Au", "2a", 0, 0, 0], ["Zn", "4i", 0.0032, 0, 0.3327], ["Zn", "4i", 0.3351, 0, 0.1117], ["Zn", "4i", 0.3347, 0, 0.4418]], "relaxed_in": "r²SCAN", "starting_structure": "a calculated one from the Alexandria database"}, "ground_state": {"method": "r²SCAN", "program": "dft", "energy_above_hull_meV_per_atom": 49, "magnetic_order": "none"}, "notes_on_the_results": {"notes": ["By Löwdin's projections in the DFT code, Au's d orbitals hold 9.75 electrons, and dxy + dx²−y² − (dxz + dyz)/2 − dz² is −0.02, with z along the axis of Vzz. These counts move charge from anions to cations, so they compare only between sites with like neighbours, and to about 0.03 electron. A positive imbalance makes Vzz more positive, but uneven p orbitals, which aren't counted, often outweigh it.", "The gradient at Pt is what is left of large parts that cancel.", "The gradient at Au is less sure than the known error says. Those of linear gold(I) were 11 to 38% too small, and those of square-planar gold(III) up to 1.9 mm/s off, most of all where the measured one is near zero.", "At Pt, Zn1, Zn2 and Zn3, a coarser mesh of k-points may change the gradient by up to a quarter, or by 0.04 × 10²¹ V/m² where it is small.", "Where the asymmetry is near 1, Vzz's sign and axis say little."]}, "run_times": {"this_property": ["r²SCAN single point with electric field gradients (9 atoms, 3,456 k-points): 57 s on 16 vCPUs (Intel Xeon).", "r²SCAN single point with electric field gradients on a coarser k-mesh as a check (9 atoms, 1,600 k-points): 44 s on 4 vCPUs (Intel Xeon).", "r²SCAN single point (9 atoms, 675 k-points): 27 s on 16 vCPUs (Intel Xeon).", "Together these used 25 vCPU-minutes."]}}